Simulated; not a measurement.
{"formula": "AgIn3P2Se2", "space_group": "P-4m2", "property": "Raman spectrum", "method": {"name": "harmonic modes at Γ, from force constants by displacements in r²SCAN+rVV10, and Born charges and Raman tensors by perturbation theory in r²SCAN, with Placzek's formula for a powder's areas at 532 nm and 300 K, off resonance", "program": "The DFT code, with our own scripts for the modes, their symmetries and their areas", "known_error": "In our tests on 40 insulators, half of 110 measured Raman lines were met within 1.4%, and nine in ten within 7%."}, "notes": ["Strongest means of largest area. Widths aren't calculated, and a narrow line may stand taller.", "Only a few kinds of bond are examined in naming a mode's motion, so it may also stretch others.", "The remaining notes are on the crystal's structure and ground state.", "r²SCAN+rVV10 puts Cu's and Ag's filled d levels too high, so such a compound's gap is typically 0.6 to 1.1 eV too narrow, and can close."], "caution": "Some of these results are doubtful; see the notes after them.", "values": {"lines_allowed_by_symmetry": 14, "strongest_line_cm-1": null, "strongest_line_percent_of_area": null, "strongest_line_efficiency_1e-9_per_cm_per_sr": null, "total_efficiency_1e-9_per_cm_per_sr": null, "lines": [{"frequency_cm-1": 25, "symmetry": "E", "area_percent_of_strongest": null, "kinetic_energy_and_motion": "Ag 53%, Se 25%, In 20%"}, {"frequency_cm-1": 49, "symmetry": "E", "area_percent_of_strongest": null, "kinetic_energy_and_motion": "In 76%"}, {"frequency_cm-1": 63, "symmetry": "E", "area_percent_of_strongest": null, "kinetic_energy_and_motion": "In 84%"}, {"frequency_cm-1": 97, "symmetry": "A1", "area_percent_of_strongest": null, "kinetic_energy_and_motion": "In 60%, Se 35%"}, {"frequency_cm-1": 98, "symmetry": "B2", "area_percent_of_strongest": null, "kinetic_energy_and_motion": "Ag 66%, In 26%"}, {"frequency_cm-1": 145, "symmetry": "B2", "area_percent_of_strongest": null, "kinetic_energy_and_motion": "In 53%, Se 29%, Ag 17%"}, {"frequency_cm-1": 145, "symmetry": "E", "area_percent_of_strongest": null, "kinetic_energy_and_motion": "Se 69%, Ag 30%"}, {"frequency_cm-1": 196, "symmetry": "E", "area_percent_of_strongest": null, "kinetic_energy_and_motion": "Se 63%, In 36%; stretches In–Se"}, {"frequency_cm-1": 206, "symmetry": "B2", "area_percent_of_strongest": null, "kinetic_energy_and_motion": "In 53%, Se 46%; stretches In–Se"}, {"frequency_cm-1": 211, "symmetry": "A1", "area_percent_of_strongest": null, "kinetic_energy_and_motion": "Se 64%, In 31%; stretches In–Se"}, {"frequency_cm-1": 307, "symmetry": "E", "area_percent_of_strongest": null, "kinetic_energy_and_motion": "P 82%, In 18%; stretches In–P"}, {"frequency_cm-1": 316, "symmetry": "E", "area_percent_of_strongest": null, "kinetic_energy_and_motion": "P 86%; stretches In–P"}, {"frequency_cm-1": 318, "symmetry": "B2", "area_percent_of_strongest": null, "kinetic_energy_and_motion": "P 83%, In 17%; stretches In–P"}, {"frequency_cm-1": 329, "symmetry": "A1", "area_percent_of_strongest": null, "kinetic_energy_and_motion": "P 91%; stretches In–P"}], "optical_modes_by_where_symmetry_allows_them": {"Raman": "3A1", "Raman and infrared": "4B2 + 7E"}, "mean_electronic_permittivity": 9.09}, "structure": {"cell": {"a": 4.175, "c": 12.172}, "sites": [["Ag", "1a", 0, 0, 0], ["In", "1d", 0, 0, 0.5], ["In", "2f", 0.5, 0.5, 0.2597], ["P", "2g", 0, 0.5, 0.3795], ["Se", "2g", 0, 0.5, 0.8686]], "relaxed_in": "r²SCAN+rVV10", "starting_structure": "a calculated one, made by putting other elements into a structure from the Materials Project or the Crystallography Open Database and relaxing it with the learned potential PET-OMat"}, "ground_state": {"method": "r²SCAN+rVV10", "program": "dft", "energy_above_hull_meV_per_atom": 12, "magnetic_order": "none"}, "notes_on_the_results": {"notes": ["In r²SCAN+rVV10 the least direct gap is only 0.44 eV, under our limit of 0.7 eV, below which a response of third order depends strongly on the gap, and may not be converged. So the lines' areas are unsettled, and nothing that rests on them counts as a value.", "Its lines under 50 cm⁻¹ aren't counted among the strongest, in the shares or in the efficiencies. They lie close to the laser's own line, and their areas go nearly as the inverse square of an unsure frequency. As calculated, and in percent of the strongest line above 50 cm⁻¹, those areas are 28 at 25 and 8 at 49 cm⁻¹.", "By the unsettled areas, the line of largest area above 50 cm⁻¹, at 211 cm⁻¹ and of symmetry A1, has an efficiency of 8879 × 10⁻⁹ per cm and steradian, and 40% of the area of all the transverse lines above 50 cm⁻¹. Together, they have 22307 × 10⁻⁹ per cm and steradian.", "The line at 97 cm⁻¹ is 99% as strong as the strongest, so a small error could make them change places.", "In the vibration at 211 cm⁻¹, with the largest move of an atom taken as 0.1 Å, the first-order changes of length include +0.01 to +0.02 Å for In–P (2.55 Å long), −0.09 Å for In–Se (2.61 Å long) and +0.06 Å for Ag–Se (2.63 Å long).", "For the three strongest lines above 50 cm⁻¹ by the unsettled areas, the sites with at least 15% of the kinetic energy are: Se (64%) and In2 (31%) in the A1 line at 211 cm⁻¹; In2 (60%) and Se (35%) in the A1 line at 97 cm⁻¹; Se (69%) and Ag (30%) in the E line at 145 cm⁻¹. An element's sites are numbered in the structure's order.", "With a least direct gap of only 0.44 eV in r²SCAN+rVV10, the Raman strengths are rough, and in our test a gap of 1.2 eV gave ZnO the wrong strongest line. They grow fast as a gap narrows, so any error in the gap shows in them, and a laser of 2.33 eV that is near the real gap, or above it, gives other strengths, by resonance.", "Polar modes are given at their transverse frequencies, with only the Raman area that is scattered within about 15 cm⁻¹ of those. Their longitudinal and oblique waves scatter at other frequencies, up to 335 cm⁻¹, and are left out of the lines, the total and the shares.", "A separate calculation of its harmonic spectrum, by frozen waves, found no imaginary mode at its own wavevectors."]}, "run_times": {"this_property": ["r²SCAN+rVV10 finite-difference Γ-point phonons with their ground state (8 atoms, 243 k-points): 65 s on 16 vCPUs (AMD EPYC).", "r²SCAN DFPT permittivity and Born charges with their ground state (8 atoms, 243 k-points, further k-points of its own for the field's response): 40 s on 16 vCPUs (AMD EPYC).", "r²SCAN DFPT Raman tensors and χ⁽²⁾ with their ground state (8 atoms, 72 k-points, 845-point k-mesh for the density and further k-points of its own for the field's response): 7.5 min on 16 vCPUs (AMD EPYC).", "Together these used 2.5 vCPU-hours."]}}